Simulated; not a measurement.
{"formula": "Sr3Cu2In3", "space_group": "C2/m", "property": "electric field gradients and quadrupole couplings", "method": {"name": "r²SCAN", "program": "dft", "known_error": "In our tests on 74 crystals, 83 quadrupole couplings of various elements lay typically 10% from the measured ones, and within 25% four times in five, though small ones can be far off."}, "notes": ["The gradients are for atoms at rest. Vzz is the tensor's principal value of largest size. A coupling is the size of eQVzz/h, for the isotope's tabulated quadrupole moment Q (Stone, IAEA, INDC(NDS)-0833, 2021). A site's number counts its element's sites in the structure's order.", "Spin–orbit coupling is left out, which can move the gradients at and beside In. In our tests it moved some heavy elements' by next to nothing, and Bi's in Bi₂Se₃ by over half."], "caution": "Some of these results are doubtful; see the notes after them.", "values": {"sites": {"Sr1": {"Vzz_1e21_V_per_m2": 1.99, "asymmetry": 0.42, "isotope": "87Sr", "quadrupole_coupling_size_MHz": 14.7, "highest_NQR_line_MHz": 2.41}, "Sr2": {"Vzz_1e21_V_per_m2": -3.02, "asymmetry": 0.47, "isotope": "87Sr", "quadrupole_coupling_size_MHz": 22.2, "highest_NQR_line_MHz": 3.64}, "Cu": {"Vzz_1e21_V_per_m2": 6.05, "asymmetry": 0.47, "Vzz_axis": "at 75° to its shortest bond (to Cu)", "isotope": "63Cu", "quadrupole_coupling_size_MHz": 32.2, "highest_NQR_line_MHz": 16.7}, "In1": {"Vzz_1e21_V_per_m2": -5.42, "asymmetry": 0.28, "isotope": "115In", "quadrupole_coupling_size_MHz": 101, "highest_NQR_line_MHz": 16.8}, "In2": {"Vzz_1e21_V_per_m2": 8.99, "asymmetry": 0.42, "isotope": "115In", "quadrupole_coupling_size_MHz": 168, "highest_NQR_line_MHz": 27.6}}}, "structure": {"cell": {"a": 18.318, "b": 4.394, "c": 5.676, "beta": 100.16}, "sites": [["Sr", "2a", 0, 0, 0], ["Sr", "4i", 0.1563, 0, 0.5709], ["Cu", "4i", 0.2267, 0, 0.0856], ["In", "2d", 0, 0.5, 0.5], ["In", "4i", 0.3533, 0, 0.9217]], "relaxed_in": "r²SCAN", "starting_structure": "a calculated one from the Alexandria database"}, "ground_state": {"method": "r²SCAN", "program": "dft", "energy_above_hull_meV_per_atom": 49, "magnetic_order": "none"}, "notes_on_the_results": {"notes": ["By Löwdin's projections, Cu's d orbitals hold 9.76 electrons, and dxy + dx²−y² − (dxz + dyz)/2 − dz² is −0.04, with z along the axis of Vzz. These counts move charge from anions to cations, so they compare only between sites with like neighbours, and to about 0.03 electron. A positive imbalance makes Vzz more positive, but uneven p orbitals, which aren't counted, often outweigh it.", "At Sr1, Sr2, In1 and In2, a coarser mesh of k-points may change the gradient by up to a quarter, or by 0.04 × 10²¹ V/m² where it is small."]}, "run_times": {"this_property": ["r²SCAN single point with electric field gradients, 2 runs (8 atoms): 20 s (972 k-points) and 43 s (1,920 k-points) on 16 vCPUs (AMD EPYC).", "r²SCAN single point (8 atoms, 450 k-points): 16 s on 16 vCPUs (AMD EPYC).", "Together these used 21 vCPU-minutes."]}}